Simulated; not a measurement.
{"formula": "LaOF", "space_group": "P4/nmm", "property": "lattice thermal conductivity", "of": {"temperature_K": 300}, "method": {"name": "the phonons' Boltzmann equation with three-phonon, four-phonon and isotope scattering, and wave-like tunnelling between branches, on forces from r²SCAN", "program": "The DFT code, phono3py 4.13 and FourPhonon 1.3, with our own scripts for the force constants", "known_error": "In our test of r²SCAN near 300 K on 44 crystals that are bonded in three dimensions, it lay typically 13% above single crystals' measured values and 50% above polycrystals', and one in ten was off by a factor of 2."}, "notes": ["The crystal is taken as perfectly ordered, and any mixing of its elements on one kind of site, as in a solid solution, would usually lower the conductivity, and greatly if their masses differ widely.", "The conductivity is a mean over directions, for the perfect lattice as it is at 0 K, whether or not that survives to this temperature.", "The force constants were fitted to the forces in 108 randomly displaced supercells, with Born charges found by perturbation theory with r²SCAN.", "The strongest bonds set the cubic forces' share, which says little of a loosely held atom.", "The carriers' medians are weighted by the heat that each mode carries, and that of the free path needn't be the product of the other two. These medians follow whichever modes still carry the heat, so more scattering can raise them.", "Branches are counted from the lowest at each wavevector.", "The phonons' mesh has 2,025 wavevectors, and a listed mode's share of the heat is that of all its equivalent wavevectors together. The modes nearest Γ also stand for the longer waves that the mesh misses, so their shares, and those of the lowest frequencies, depend on the mesh.", "Tunnelling between branches is in the conductivity, and is left out of the shares of the heat and of the medians.", "The grains' walls are taken to scatter every phonon. The values by axis within one grain have the bulk crystal's tunnelling.", "Wavevectors q are in the reciprocal axes of the conventional cell.", "The remaining notes are on the crystal's structure and ground state.", "The gap in r²SCAN is typically 20 to 30% too narrow, by our tests."], "values": {"conductivity_W_per_m_K": 7.2, "conductivity_by_axis_W_per_m_K": {"a": 8.4, "b": 8.4, "c": 4.8}, "isotopically_pure_conductivity_W_per_m_K": 7.2, "conductivity_in_100_nm_grains_W_per_m_K": 5.2, "conductivity_by_axis_within_one_100_nm_grain_W_per_m_K": {"a": 6.2, "b": 6.2, "c": 3.2}, "frequency_below_which_heat_is_carried_in_100_nm_grains_cm-1": {"50%": 109, "90%": 334}, "percent_of_heat_by_the_lowest_three_branches_in_100_nm_grains": 56, "lattice_thermal_diffusivity_mm2_per_s": 3.2, "isochoric_heat_capacity_MJ_per_m3_K": 2.24, "heat_carriers": {"median_free_path_nm": 16, "median_speed_km_per_s": 2.8, "median_lifetime_ps": 5.6, "percent_of_heat_capacity_that_carries_half_the_heat": 2.2}, "frequency_below_which_heat_is_carried_cm-1": {"50%": 75, "90%": 299}, "percent_of_heat_by_frequency_cm-1": {"0 to 50": 33, "50 to 100": 27, "100 to 150": 13, "150 to 200": 7, "200 to 250": 6, "250 to 300": 3, "300 to 350": 4, "350 to 400": 4, "over 400": 2}, "percent_of_heat_by_branch": {"1": 17, "2": 27, "3": 23, "4": 4, "5": 4, "6": 3, "7 to 18": 21}, "modes_that_carry_the_most_heat": [{"branch": 2, "at": "q = (1/15, 0, 0)", "equivalent_wavevectors": 4, "frequency_cm-1": 19, "speed_km_per_s": 3.5, "lifetime_ps": 150, "percent_of_heat": 3.8}, {"branch": 3, "at": "q = (1/15, 0, 0)", "equivalent_wavevectors": 4, "frequency_cm-1": 30, "speed_km_per_s": 5.5, "lifetime_ps": 47, "percent_of_heat": 2.9}, {"branch": 2, "at": "q = (1/15, 0, 1/9)", "equivalent_wavevectors": 8, "frequency_cm-1": 26, "speed_km_per_s": 3.1, "lifetime_ps": 75, "percent_of_heat": 2.8}, {"branch": 3, "at": "q = (1/15, 1/15, 0)", "equivalent_wavevectors": 4, "frequency_cm-1": 46, "speed_km_per_s": 5.8, "lifetime_ps": 44, "percent_of_heat": 2.7}, {"branch": 1, "at": "q = (1/15, 0, 1/9)", "equivalent_wavevectors": 8, "frequency_cm-1": 25, "speed_km_per_s": 3.1, "lifetime_ps": 53, "percent_of_heat": 2.0}, {"branch": 2, "at": "q = (1/15, 1/15, 1/9)", "equivalent_wavevectors": 8, "frequency_cm-1": 32, "speed_km_per_s": 3.2, "lifetime_ps": 55, "percent_of_heat": 1.9}, {"branch": 3, "at": "q = (0, 0, 1/9)", "equivalent_wavevectors": 2, "frequency_cm-1": 36, "speed_km_per_s": 5.5, "lifetime_ps": 46, "percent_of_heat": 1.8}, {"branch": 3, "at": "q = (1/15, 0, 1/9)", "equivalent_wavevectors": 8, "frequency_cm-1": 44, "speed_km_per_s": 5.1, "lifetime_ps": 17, "percent_of_heat": 1.8}], "heat_capacity_weighted_anharmonic_linewidth_percent_of_frequency": 2.4, "cubic_forces_at_classical_thermal_displacements_percent_of_harmonic": 14, "four_phonon_percent_of_heat_carrying_phonons_scattering": 6, "tunnelling_percent_of_conductivity": 3}, "structure": {"origin_choice": 2, "cell": {"a": 4.076, "c": 5.827}, "sites": [["La", "2c", 0.25, 0.25, 0.2156], ["O", "2a", 0.75, 0.25, 0], ["F", "2b", 0.75, 0.25, 0.5]], "relaxed_in": "r²SCAN", "starting_structure": "a calculated one from the Materials Project"}, "ground_state": {"method": "r²SCAN", "program": "dft", "energy_above_hull_meV_per_atom": 0, "magnetic_order": "none"}, "notes_on_the_results": {"notes": ["The conductivity would be 7% higher without four-phonon scattering, and 1% lower in the relaxation-time approximation.", "Our own correction for the longest sound waves, which phono3py's mesh samples poorly, gives 9% of the conductivity.", "Tunnelling isn't calculated again for the mean values without four-phonon scattering, with one isotope of each element and in grains, but is held at 0.23 W/(m K).", "By the fitted force constants, the lowest optical mode at Γ is 124 cm⁻¹, moving the atoms mostly perpendicular to c, with 100% of its kinetic energy on La; and the lowest mode of the waves that double the cell, at Z, is 57 cm⁻¹, moving the atoms mostly perpendicular to c, with 88% of its kinetic energy on La and 11% on O.", "A separate calculation of its harmonic spectrum, by frozen waves, found no imaginary mode at its own wavevectors."]}, "run_times": {"this_property": ["Drawing of randomly displaced supercells: 1 s on 4 vCPUs (AMD EPYC).", "r²SCAN single point, 111 runs: from 4 s (18 atoms, 9 k-points) to 71 s (30 atoms, 12 k-points) on 4 vCPUs, summing to 35 min.", "r²SCAN single point (30 atoms, 15 k-points): 3 s on one H100 GPU.", "r²SCAN DFPT permittivity and Born charges with their ground state (6 atoms, 96 k-points, further k-points of its own for the field's response): 10 s on 4 vCPUs (Intel Xeon).", "phono3py and FourPhonon, phonon Boltzmann transport with three-phonon scattering and randomly sampled four-phonon processes, after a fit of force constants to given forces (6 atoms, 2,025 three-phonon q-points): 4.1 min on 16 vCPUs (AMD EPYC).", "Together these used 3.4 vCPU-hours and 3 s of an H100."]}}